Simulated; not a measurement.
{"formula": "KNaCl2", "space_group": "R-3m", "property": "electric field gradients and quadrupole couplings", "method": {"name": "r²SCAN+rVV10", "program": "dft", "known_error": "In our tests on 74 crystals, 83 quadrupole couplings of various elements lay typically 10% from the measured ones, and within 25% four times in five, though small ones can be far off."}, "notes": ["The gradients are for atoms at rest. Vzz is the tensor's principal value of largest size. A coupling is the size of eQVzz/h, for the isotope's tabulated quadrupole moment Q (Stone, IAEA, INDC(NDS)-0833, 2021).", "The remaining notes are on the crystal's structure and ground state.", "The gap of a halide in r²SCAN+rVV10 is typically 25 to 35% too narrow, by our tests."], "structure": {"cell": {"a": 4.148, "c": 20.697}, "sites": [["K", "3a", 0, 0, 0], ["Na", "3b", 0, 0, 0.5], ["Cl", "6c", 0, 0, 0.2406]], "relaxed_in": "r²SCAN+rVV10", "starting_structure": "a calculated one from the Materials Project"}, "values": {"sites": {"K": {"Vzz_1e21_V_per_m2": -1.11, "asymmetry": 0.0, "isotope": "39K", "quadrupole_coupling_size_MHz": 1.61, "highest_NQR_line_MHz": 0.806}, "Na": {"Vzz_1e21_V_per_m2": 0.26, "asymmetry": 0.0, "isotope": "23Na", "quadrupole_coupling_size_MHz": 0.643, "highest_NQR_line_MHz": 0.322}, "Cl": {"Vzz_1e21_V_per_m2": -0.171, "asymmetry": 0.0, "Vzz_axis": "along c", "isotope": "35Cl", "quadrupole_coupling_size_MHz": 0.338, "highest_NQR_line_MHz": 0.169}}}, "ground_state": {"method": "r²SCAN+rVV10", "program": "dft", "energy_above_hull_meV_per_atom": 18, "magnetic_order": "none"}, "notes_on_the_results": {"notes": ["By Löwdin's projections, Cl's p orbital along the axis of Vzz holds 1.93 electrons, and the two across it 1.93 each on average. These counts move charge from anions to cations, so they compare only between sites with like neighbours, and to about 0.03 electron. In our tests an imbalance of under 0.2 electron followed the gradient poorly."]}, "run_times": {"this_property": ["r²SCAN+rVV10 single point with electric field gradients (4 atoms, 392 k-points): 6 s on 4 vCPUs (Intel Xeon).", "r²SCAN+rVV10 single point (4 atoms, 392 k-points): 5 s on 4 vCPUs (Intel Xeon).", "Together these used 44 vCPU-seconds."]}}